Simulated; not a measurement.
{"formula": "Na2TlYF8", "space_group": "Pmmm", "property": "orbital make-up of the electronic states", "method": {"name": "r²SCAN, with Löwdin's projections of the states", "program": "our DFT code", "known_error": "In our tests on 61 crystals, our DFT code and VASP agreed within 0.05 eV on a centre and 1 point on a share nine times in ten, but another choice of orbitals often changes a share by 10 to 60% of itself, and typically moves a centre by 0.1 eV, or by 0.3 for an early metal's d and 0.7 for a metal's p."}, "notes": ["Our DFT code projects the states on free atoms' orbitals, made orthogonal by Löwdin's method, and our own script averages over energy, so counts and shares are approximate.", "A shell's centre is the mean energy of the middle 80% of its filled states, over all its element's atoms, and its marks are the means around their 10% and 90% points. Its count includes its share of the bonds, so a formally empty shell has one too.", "What a shell has below the lowest energy that is counted, as in the 2s bands of N, O and F, is left out, so its count can be short.", "Energies are from the valence-band top, and states are counted down to −12 eV, or −17 for Tl 6s. A shell may have gaps between its marks, so its centre is a mean and needn't be a level. Weight in a distant band can pull a mark far out, and the centre too.", "The shares of the highest filled and the lowest empty state are means over any states that are degenerate with them. Those within 0.3 eV can differ, since a flatter band nearby can outweigh that state.", "The rest of the states lies in shells that aren't named, such as most elements' outer s, or in no orbital, as between the atoms. Most metals' empty p shells aren't projected on, so their neighbours' counts and shares take in part of that weight.", "The d shell of Y is wide enough to take in part of the neighbours' states, so its weight in the filled states can be too high.", "These states are calculated without spin–orbit coupling, which would split Tl 6p.", "The remaining notes are on the crystal's structure and ground state.", "The gap of a halide in r²SCAN is typically 25 to 35% too narrow, by our tests."], "values": {"filled_shells": {"Tl 6s": {"electrons_per_atom": 0.6, "centre_eV": -4.57, "lower_mark_eV": -4.9, "upper_mark_eV": -4.0}, "Tl 6p": {"electrons_per_atom": 0.5, "centre_eV": -2.56, "lower_mark_eV": -3.0, "upper_mark_eV": -1.5}, "Y 4d": {"electrons_per_atom": 0.9, "centre_eV": -2.34, "lower_mark_eV": -2.9, "upper_mark_eV": -1.3}, "F 2p": {"electrons_per_atom": 5.6, "centre_eV": -1.47, "lower_mark_eV": -2.9, "upper_mark_eV": -0.4}}, "shares_within_0.3_eV_of_the_valence_band_top_percent": {"F 2p": 99, "the rest": 1}, "shares_within_0.3_eV_of_the_conduction_band_bottom_percent": {"Tl 6s": 51, "F 2p": 28, "Y 4d": 1, "the rest": 19}, "shares_of_the_highest_filled_state_percent": {"F 2p": 100}, "shares_of_the_lowest_empty_state_percent": {"Tl 6s": 49, "F 2p": 25, "Y 4d": 1, "the rest": 24}}, "structure": {"cell": {"a": 3.77, "b": 5.456, "c": 7.575}, "sites": [["Na", "2q", 0, 0, 0.2479], ["Tl", "1f", 0.5, 0.5, 0], ["Y", "1h", 0.5, 0.5, 0.5], ["F", "2m", 0, 0.2648, 0], ["F", "2n", 0, 0.2666, 0.5], ["F", "4v", 0.5, 0.2669, 0.2497]], "relaxed_in": "r²SCAN", "starting_structure": "a calculated one from the Alexandria database"}, "ground_state": {"method": "r²SCAN", "program": "our DFT code", "energy_above_hull_meV_per_atom": 10, "magnetic_order": "none"}, "run_times": {"this_property": ["Our DFT code, r²SCAN single point with density of states (12 atoms, 140 k-points, 1,200-point k-mesh for the density of states): 18 s on 16 vCPUs (Intel Xeon)."]}}